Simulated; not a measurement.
{"formula": "Fe3CoPd12", "space_group": "P4/mmm", "property": "electric field gradients and quadrupole couplings", "method": {"name": "r²SCAN", "program": "our DFT code", "known_error": "In our tests on 74 crystals, none a known magnet or with a U, 83 quadrupole couplings lay typically 10% from the measured ones, but small ones can be far off, and in four salts with nearly degenerate d orbitals Fe's Mössbauer splittings were mostly 1.6 to 3 times too large."}, "notes": ["The gradients are for atoms at rest. Vzz is the tensor's principal value of largest size. A coupling is the size of eQVzz/h, for the isotope's tabulated quadrupole moment Q (Stone, IAEA, INDC(NDS)-0833, 2021). A site's number counts its element's sites in the structure's order.", "The gradients are those of the magnetic state, whose order, uneven filling of the orbitals or slight distortion can give a site a gradient or an asymmetry that the structure's symmetry forbids. Where it makes a site's atoms differ, the largest is given. An NQR line leaves out the hyperfine field of that order, which would split it.", "The remaining notes are on the crystal's structure and ground state.", "r²SCAN puts the magnetic metals Cr, Fe and Co too low in energy beside many of their compounds, so one that has been made can seem unstable, most of all where that element is among its competing phases.", "r²SCAN can give a metal moments that are too large, or that the real one lacks, and can choose the wrong order."], "caution": "Some of these results are doubtful; see the notes after them.", "values": {"sites": {"Fe1": {"Vzz_1e21_V_per_m2": 0.15, "asymmetry": 0.0}, "Fe2": {"Vzz_1e21_V_per_m2": -0.94, "asymmetry": 0.0}, "Co": {"Vzz_1e21_V_per_m2": -4.61, "asymmetry": 0.0, "Vzz_axis": "along c", "isotope": "59Co", "quadrupole_coupling_size_MHz": 46.8, "highest_NQR_line_MHz": 10.0}, "Pd1": {"Vzz_1e21_V_per_m2": -2.79, "asymmetry": 0.0, "isotope": "105Pd", "quadrupole_coupling_size_MHz": 44.5, "highest_NQR_line_MHz": 13.4}, "Pd2": {"Vzz_1e21_V_per_m2": -1.64, "asymmetry": 0.0, "isotope": "105Pd", "quadrupole_coupling_size_MHz": 26.2, "highest_NQR_line_MHz": 7.85}, "Pd3": {"Vzz_1e21_V_per_m2": -2.75, "asymmetry": 0.0, "isotope": "105Pd", "quadrupole_coupling_size_MHz": 43.8, "highest_NQR_line_MHz": 13.2}, "Pd4": {"Vzz_1e21_V_per_m2": -2.76, "asymmetry": 0.07, "isotope": "105Pd", "quadrupole_coupling_size_MHz": 44.0, "highest_NQR_line_MHz": 13.2}, "Pd5": {"Vzz_1e21_V_per_m2": -2.07, "asymmetry": 0.22, "isotope": "105Pd", "quadrupole_coupling_size_MHz": 33.0, "highest_NQR_line_MHz": 9.81}}}, "structure": {"cell": {"a": 3.861, "c": 15.403}, "sites": [["Fe", "1a", 0, 0, 0], ["Fe", "2g", 0, 0, 0.2521], ["Co", "1b", 0, 0, 0.5], ["Pd", "1c", 0.5, 0.5, 0], ["Pd", "1d", 0.5, 0.5, 0.5], ["Pd", "2h", 0.5, 0.5, 0.2498], ["Pd", "4i", 0, 0.5, 0.125], ["Pd", "4i", 0, 0.5, 0.3741]], "relaxed_in": "r²SCAN", "starting_structure": "a calculated one from the Alexandria database"}, "ground_state": {"method": "r²SCAN", "program": "our DFT code", "energy_above_hull_meV_per_atom": 21, "magnetic_order": "ferromagnetic"}, "notes_on_the_results": {"notes": ["By Löwdin's projections, Co's d orbitals hold 7.55 electrons, and dxy + dx²−y² − (dxz + dyz)/2 − dz² is −0.17, with z along the axis of Vzz. These counts move charge from anions to cations, so they compare only between sites with like neighbours, and to about 0.03 electron. A positive imbalance makes Vzz more positive, but uneven p orbitals, which aren't counted, often outweigh it.", "The gradient at Pd1, Pd2, Pd3, Pd4 and Pd5 is what is left of large parts that cancel. In our repeats of gradients over 0.3 × 10²¹ V/m² that passed our other checks, our DFT code's and VASP's sizes differed by over a quarter at 3 of 36 sites of Pd and 12 of 55 of Pt.", "At Fe1, Fe2, Pd1, Pd2, Pd3, Pd4 and Pd5, a coarser mesh of k-points may change the gradient by up to a quarter, or by 0.04 × 10²¹ V/m² where it is small."]}, "run_times": {"this_property": ["Our DFT code, r²SCAN single point with electric field gradients, 2 runs (16 atoms, spin-polarised): 5.8 min (392 k-points) and 7.5 min (864 k-points) on 4 vCPUs (Intel Xeon).", "Our DFT code, r²SCAN single point (16 atoms, 864 k-points, spin-polarised): 16 min on 4 vCPUs (Intel Xeon).", "Together these used 1.9 vCPU-hours."]}}